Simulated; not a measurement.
{"formula": "Ca5Cu2Sn", "space_group": "I4/mcm", "property": "electric field gradients and quadrupole couplings", "method": {"name": "r²SCAN", "program": "dft", "known_error": "In our tests on 74 crystals, 83 quadrupole couplings of various elements lay typically 10% from the measured ones, and within 25% four times in five, though small ones can be far off."}, "notes": ["The gradients are for atoms at rest. Vzz is the tensor's principal value of largest size. A coupling is the size of eQVzz/h, for the isotope's tabulated quadrupole moment Q (Stone, IAEA, INDC(NDS)-0833, 2021). A site's number counts its element's sites in the structure's order.", "Spin–orbit coupling is left out, which can move the gradients at and beside Sn. In our tests it moved some heavy elements' by next to nothing, and Bi's in Bi₂Se₃ by over half."], "caution": "Some of these results are doubtful; see the notes after them.", "values": {"sites": {"Ca1": {"Vzz_1e21_V_per_m2": 1.34, "asymmetry": 0.0, "isotope": "43Ca", "quadrupole_coupling_size_MHz": 1.32, "highest_NQR_line_MHz": 0.284}, "Ca2": {"Vzz_1e21_V_per_m2": -1.3, "asymmetry": 0.87, "isotope": "43Ca", "quadrupole_coupling_size_MHz": 1.28, "highest_NQR_line_MHz": 0.252}, "Cu": {"Vzz_1e21_V_per_m2": 0.98, "asymmetry": 0.91, "Vzz_axis": "at right angles to c", "isotope": "63Cu", "quadrupole_coupling_size_MHz": 5.22, "highest_NQR_line_MHz": 2.95}, "Sn": {"Vzz_1e21_V_per_m2": 2.99, "asymmetry": 0.0}}}, "structure": {"cell": {"a": 7.818, "c": 14.903}, "sites": [["Ca", "4c", 0, 0, 0], ["Ca", "16l", 0.1771, 0.6771, 0.1393], ["Cu", "8h", 0.3929, 0.8929, 0], ["Sn", "4a", 0, 0, 0.25]], "relaxed_in": "r²SCAN", "starting_structure": "a calculated one from the Alexandria database"}, "ground_state": {"method": "r²SCAN", "program": "dft", "energy_above_hull_meV_per_atom": 20, "magnetic_order": "none"}, "notes_on_the_results": {"notes": ["By Löwdin's projections, Cu's d orbitals hold 9.77 electrons, and dxy + dx²−y² − (dxz + dyz)/2 − dz² is 0.00, with z along the axis of Vzz. These counts move charge from anions to cations, so they compare only between sites with like neighbours, and to about 0.03 electron. A positive imbalance makes Vzz more positive, but uneven p orbitals, which aren't counted, often outweigh it.", "At Ca1, Ca2 and Sn, a coarser mesh of k-points may change the gradient by up to a quarter, or by 0.04 × 10²¹ V/m² where it is small.", "Where the asymmetry is near 1, Vzz's sign and axis say little."]}, "run_times": {"this_property": ["r²SCAN single point with electric field gradients (16 atoms, 432 k-points): 14 s on 16 vCPUs (AMD EPYC).", "r²SCAN single point with electric field gradients (16 atoms, 200 k-points): 65 s on 4 vCPUs (Intel Xeon).", "r²SCAN single point (16 atoms, 200 k-points): 96 s on 4 vCPUs (Intel Xeon).", "Together these used 14 vCPU-minutes."]}}